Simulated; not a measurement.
{"formula": "BaSr2Ca2", "space_group": "P4/mbm", "property": "orbital make-up of the electronic states", "method": {"name": "r²SCAN, with Löwdin's projections of the states", "program": "our DFT code", "known_error": "In our tests on 61 crystals, our DFT code and VASP agreed within 0.05 eV on a centre and 1 point on a share nine times in ten, but another choice of orbitals often changes a share by 10 to 60% of itself, and typically moves a centre by 0.1 eV, or by 0.3 for an early metal's d and 0.7 for a metal's p."}, "notes": ["Our DFT code projects the states on free atoms' orbitals, made orthogonal by Löwdin's method, and our own script averages over energy, so counts and shares are approximate.", "A shell's centre is the mean energy of the middle 80% of its filled states, over all its element's atoms, and its marks are the means around their 10% and 90% points. Its count includes its share of the bonds, so a formally empty shell has one too.", "Energies are from the Fermi level, and states are counted down to −17 eV. A shell may have gaps between its marks, so its centre is a mean and needn't be a level. Weight in a distant band can pull a mark far out, and the centre too.", "Densities of states are of both spins, and are converged to about 5%, except beside narrow peaks and in dips. Those at the Fermi level are averaged over about 0.1 eV, so beside a steep edge they take in its tail.", "The rest of the states lies in shells that aren't named, such as most elements' outer s, or in no orbital, as between the atoms. Most metals' empty p shells aren't projected on, so their neighbours' counts and shares take in part of that weight.", "The empty d shells of Ba, Sr and Ca are projected on for the shares, and not for the counts.", "The d shells of Ba, Sr and Ca are wide enough to take in part of the neighbours' states, so their weight at the Fermi level can be too high.", "These states are calculated without spin–orbit coupling, which would split Ba 5p."], "caution": "The crystal's structure or ground state is in some doubt; see the notes after the results.", "values": {"filled_shells": {"Ba 5p": {"electrons_per_atom": 6.0, "centre_eV": -14.82, "lower_mark_eV": -15.0, "upper_mark_eV": -14.7}}, "states_at_the_fermi_level_per_eV_per_atom": 0.96, "mean_states_per_eV_per_atom_in_ranges_from_the_fermi_level": {"−1.5 to 0 eV": 0.85, "−0.3 to 0 eV": 0.98, "0 to 0.3 eV": 1.1, "0 to 1.5 eV": 1.62}, "shares_at_the_fermi_level_percent": {"Sr 4d": 36, "Ca 3d": 21, "Ba 5d": 19, "the rest": 24}, "states_at_the_fermi_level_per_eV_per_atom_of_its_element": {"Ba 5d": 0.9, "Sr 4d": 0.87, "Ca 3d": 0.51}}, "structure": {"cell": {"a": 11.14, "c": 4.386}, "sites": [["Ba", "2a", 0, 0, 0], ["Sr", "4h", 0.1692, 0.6692, 0.5], ["Ca", "4g", 0.3752, 0.8752, 0]], "relaxed_in": "r²SCAN", "starting_structure": "a calculated one from the Alexandria database"}, "ground_state": {"method": "r²SCAN", "program": "our DFT code", "energy_above_hull_meV_per_atom": 57, "magnetic_order": "ferromagnetic"}, "notes_on_the_results": {"notes": ["Within 1.5 eV of the Fermi level the density of states, per eV and atom and averaged over about 0.1 eV, is highest (2.13) at +1.05 eV. Within 1.5 eV of the Fermi level it is lowest (0.67) at the lower end of that range.", "The remaining notes are on the crystal's structure and ground state.", "DFT often gives a metal weak moments that the real one lacks, so this one's may not be real.", "In its magnetic order, a distortion shifts atoms by up to 0.09 Å, which is averaged out in the structure that is given."]}, "run_times": {"this_property": ["Our DFT code, r²SCAN single point with density of states, 4 runs (10 atoms, 540-point k-mesh for the density of states, spin-polarised): from 7.3 min (128 k-points) to 14 min (300 k-points) on 16 vCPUs (AMD EPYC), summing to 44 min.", "Of these, the runs added for the analysis of the shells (methods run: r²SCAN) used 5.6 vCPU-hours.", "Of these, the runs added for the analysis of the Fermi level (methods run: r²SCAN) used 6.2 vCPU-hours.", "A calculation may also rest on runs that weren't added for it."]}}